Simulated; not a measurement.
{"formula": "HoB2C2", "space_group": "P4/mbm", "property": "Seebeck coefficient against doping and temperature", "of": {"carriers": "holes"}, "method": {"name": "Boltzmann equation at a constant relaxation time, on HSE06's bands without spin–orbit coupling, as our own script fitted them to its levels and r²SCAN's", "program": "Our DFT code and BoltzTraP2 26.3.1", "known_error": "In our tests on five undoped semimetals at 300 K, it had the wrong sign in two, and missed the measured coefficients by 8 to 79 μV/K, while it gave another, Fe₂VAl, a false gap of about 1 eV. In later tests with our DFT code on ScAs and WSi₂, whose bands overlap by over 1 eV, it had the right signs, and missed their small coefficients by up to 7 μV/K. Our only test on a doped crystal whose bands overlap by over 0.1 eV in r²SCAN was Cu₃SbSe₄, which is really a semiconductor, and there it missed measured coefficients by up to 370 μV/K. Those tests were with spin–orbit coupling."}, "notes": ["Each mass is that of one parabolic band with as many holes and the same conductivity or Seebeck coefficient. Those are of the holes alone, and count the undoped crystal's own among them. The Seebeck mass is null where no such band was found.", "The values without an axis are for grains of all orientations side by side.", "While one sign of carrier conducts, the coefficient depends on how the relaxation time changes with energy, and not on its length. The second set of values has scattering in proportion to the density of states, which in doped crystals missed measurements by more, nearly always falling short, and sometimes had the wrong sign. Among undoped semimetals it had the measured sign in CoSi, NbP, NbAs, TaAs and ScAs, but on r²SCAN's bands not in Fe₂VAl.", "Doping only moves the Fermi level in the static crystal's bands, which is crude at 10²¹ per cm³. Phonon drag and polarons are left out, and whether the crystal can be so doped or so heated isn't calculated.", "The remaining notes are on the crystal's structure and ground state.", "Ho is calculated as trivalent, with its 4f electrons held in the core, so their moment and levels are left out. Its PAW file is pslibrary's, regenerated with an added f projector that was set by agreement with VASP."], "caution": "Some of these results are doubtful; see the notes after them.", "structure": {"cell": {"a": 5.324, "c": 3.531}, "sites": [["Ho", "2a", 0, 0, 0], ["B", "4h", 0.1362, 0.6362, 0.5], ["C", "4h", 0.3377, 0.8377, 0.5]], "relaxed_in": "r²SCAN", "starting_structure": "a measured one from the Crystallography Open Database"}, "values": {"net_doping_per_cm3": [1e+18, 1e+19, 1e+20, 1e+21], "seebeck_coefficient_microvolt_per_K": {"300 K": [-5, -5, -5, -6], "600 K": [-9, -9, -9, -10], "900 K": [-12, -12, -12, -13]}, "seebeck_coefficient_with_scattering_by_density_of_states_microvolt_per_K": {"300 K": [-3, -3, -3, 0], "600 K": [-3, -3, -3, 2], "900 K": [-1, -1, -1, 3]}, "seebeck_coefficient_by_axis_microvolt_per_K": {"a": {"300 K": [-1, -1, -1, -2], "600 K": [-3, -3, -3, -3], "900 K": [-4, -4, -4, -5]}, "c": {"300 K": [-11, -12, -12, -16], "600 K": [-22, -22, -22, -26], "900 K": [-28, -28, -29, -31]}}, "conductivity_over_relaxation_time_1e18_per_ohm_m_s": {"300 K": [630, 630, 630, 600], "600 K": [630, 630, 620, 600], "900 K": [620, 620, 620, 600]}, "conductivity_over_relaxation_time_by_axis_1e18_per_ohm_m_s": {"a": {"300 K": [630, 630, 630, 620], "600 K": [630, 630, 630, 620], "900 K": [630, 630, 630, 620]}, "c": {"300 K": [630, 630, 620, 550], "600 K": [620, 620, 610, 550], "900 K": [610, 610, 610, 550]}}, "undoped_seebeck_coefficient_microvolt_per_K": {"300 K": -5, "600 K": -9, "900 K": -12}, "undoped_seebeck_coefficient_with_scattering_by_density_of_states_microvolt_per_K": {"300 K": -3, "600 K": -3, "900 K": -1}, "undoped_seebeck_coefficient_by_axis_microvolt_per_K": {"a": {"300 K": -1, "600 K": -3, "900 K": -4}, "c": {"300 K": -11, "600 K": -22, "900 K": -28}}, "undoped_conductivity_over_relaxation_time_1e18_per_ohm_m_s": {"300 K": 630, "600 K": 630, "900 K": 620}, "undoped_conductivity_over_relaxation_time_by_axis_1e18_per_ohm_m_s": {"a": {"300 K": 630, "600 K": 630, "900 K": 630}, "c": {"300 K": 630, "600 K": 620, "900 K": 610}}, "undoped_carriers_of_each_sign_per_cm3": {"300 K": 3.5e+21, "600 K": 3.6e+21, "900 K": 3.6e+21}, "fermi_level_below_the_valence_band_top_eV": {"300 K": [0.94, 0.94, 0.95, 1.01], "600 K": [0.94, 0.94, 0.95, 1.01], "900 K": [0.95, 0.95, 0.95, 1.01]}, "conductivity_mass_in_electron_masses": {"300 K": [0.37, 0.37, 0.37, 0.4], "600 K": [0.37, 0.37, 0.37, 0.41], "900 K": [0.38, 0.38, 0.38, 0.41]}, "seebeck_mass_in_electron_masses": {"300 K": [0.36, 0.36, 0.36, null], "600 K": [0.35, 0.35, 0.34, 0.29], "900 K": [0.37, 0.37, 0.36, 0.33]}, "overlap_of_these_bands_eV": 2.72}, "ground_state": {"method": "r²SCAN", "program": "our DFT code", "energy_above_hull_meV_per_atom": 0, "magnetic_order_without_4f_moments": "none"}, "notes_on_the_results": {"notes": ["The bands are r²SCAN's, corrected by a fit to HSE06's own levels at 64 k-points. Near the edges the fit misses a point that is left out of it by about 1 meV, on average.", "The bands have an overlap of 2.72 eV, against an overlap of 2.42 eV in r²SCAN. A narrow gap or an overlap can change much with the method, and these results with it. The 4f electrons of Ho are held in the core. That leaves out their moments, which would scatter the carriers, and their levels, which may lie in the gap and trap them.", "Within 0.3 eV of their top, the valence bands have maxima at a point near k = (0.5, 0, 0.12) (4 valleys) and at a point near k = (0.5, 0.5, 0.24) (2 valleys, 0.03 eV lower). Here k is in the reciprocal axes of the conventional cell. Valleys with a barrier of under 15 meV between them count as one.", "These bands leave out spin–orbit coupling, which our DFT code can't give with the PAW files that we made to hold 4f in the core. It would change the coefficient wherever it splits or moves a band's edge. In VASP's r²SCAN, the bands have an overlap of 2.41 eV with it, and an overlap of 2.42 eV without.", "BoltzTraP2 interpolated the bands from 783 k-points that symmetry leaves distinct, and misses further points in and around the overlap by about 9 meV.", "If the real crystal has a gap, even HSE06 may leave it too narrow or closed, since the structure was relaxed without one, which can move the bonds that set it.", "The undoped crystal's own electrons and holes change the coefficient by 10 μV/K or more up to 10²¹ per cm³ at 300 K, up to 10²¹ at 600 K and up to 10²¹ at 900 K, and the second set's often at heavier doping and lower temperature too. Those values, of which some even have their sign reversed, hang on the overlap, and on giving electrons and holes the same relaxation time.", "The undoped values hang on the overlap, and the coefficient above all on the assumption that electrons and holes have the same relaxation time.", "No doping that was calculated gives the coefficient the carriers' own sign, so they have no power factor."]}, "run_times": {"this_property": ["Our DFT code, r²SCAN single point with band energies, 4 runs (10 atoms, 504 k-points): from 8 s (bands at 22 k-points) to 20 s (bands at 16 k-points) on 4 vCPUs (Intel Xeon), summing to 58 s.", "Our DFT code, r²SCAN single point with band energies, 3 runs (10 atoms, 504 k-points): from 4 s (bands at 256 k-points) to 6 s (bands at 251 k-points) on 16 vCPUs (AMD EPYC), summing to 16 s.", "Gaussian-process model of a hybrid's correction to the bands, 3 runs: 1 to 2 s each on 4 vCPUs (AMD EPYC), summing to 4 s.", "Our DFT code, HSE06 single point with band energies, 2 runs (10 atoms, 64 k-points, light settings): 78 s (bands at 20 k-points) and 3.2 min (bands at 28 k-points) on 16 vCPUs (AMD EPYC).", "BoltzTraP2, band interpolation and Boltzmann transport (10 atoms, 9 bands, 783 irreducible k-points): 30 s on 4 vCPUs (AMD EPYC).", "BoltzTraP2, band interpolation and search for valleys (10 atoms, 9 bands, 783 irreducible k-points): 25 s on 4 vCPUs (AMD EPYC).", "Together these used 85 vCPU-minutes."]}}